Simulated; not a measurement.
{"formula": "Ba2InGa4Al3", "space_group": "P-4m2", "property": "relaxed structure and formation energy", "method": {"name": "r²SCAN", "program": "dft", "known_error": "On alloys and other crystals with few anions or none in our tests, it missed measured formation enthalpies by 0.05 eV per atom and volumes by 1.5% on average. Its competing phases and elements may have used any of our builds. Put on one zero, their energies agreed within 0.13 meV per atom in nine of ten, but about one magnetic run in fifty ended in another state."}, "notes": ["A learned potential took the relaxation's first steps, and DFT finished it. No distortion of lower symmetry was looked for, except any that an order of spins or orbitals brings, so the crystal may be unstable against one.", "The hull is built from a list of measured and predicted phases of these elements, in the same method. Most of those were relaxed by a learned potential and then loosely by DFT, which in a few left the potential's cell as it was.", "The states at the Fermi level are averaged over about 0.1 eV.", "A label such as Ga1 counts that element's sites, in the structure's order.", "Our list of phases has no other structure of this formula, so none was compared."], "values": {"formation_energy_eV_per_atom": -0.433, "energy_above_hull_meV_per_atom": 23, "cohesive_energy_eV_per_atom": 3.29, "band_gap_eV": 0.0, "states_at_fermi_level_per_eV_per_atom": 0.22, "unenhanced_sommerfeld_coefficient_mJ_per_K2_per_mol_of_atoms": 0.51, "density_g_per_cm3": 5.29, "volume_Å3_per_atom": 23.54, "magnetic_order": "none", "dimensions_of_bonding": 3, "is_polar": false, "nearest_neighbours_Å": {"Ga–Al": 2.62, "In–Ga": 2.78, "Ba–Ga": 3.51}, "neighbours": {"Ba": "8 Ga (4 at 3.51 and 4 at 3.53 Å), 6 Al (4 at 3.52 and 2 at 3.67 Å) and 2 In at 3.67 Å", "In": "4 Ga at 2.78 Å, 4 Al at 3.26 Å and 4 Ba at 3.67 Å [distorted cuboctahedron]", "Ga1 and Ga2": "4 Al at 2.68 Å, 4 Ga at 3.26 Å and 4 Ba at 3.53 Å", "Ga3": "3 Al (1 at 2.62 and 2 at 2.78 Å), 2 In at 2.78 Å and 4 Ba at 3.51 Å", "Al1": "4 Ga at 2.78 Å, 4 In at 3.26 Å and 4 Ba at 3.67 Å [distorted cuboctahedron]", "Al2": "5 Ga (1 at 2.62 and 4 at 2.68 Å) and 4 Ba at 3.52 Å"}, "lowest_mixture_of_other_formulas": [{"formula": "BaGa2Al2", "space_group": "I4/mmm", "share_of_atoms": 0.75, "formation_energy_eV_per_atom": -0.438, "structure_is_from": "the Materials Project"}, {"formula": "BaGa4", "space_group": "I4/mmm", "share_of_atoms": 0.125, "formation_energy_eV_per_atom": -0.509, "structure_is_from": "the Materials Project"}, {"formula": "BaIn4", "space_group": "I4/mmm", "share_of_atoms": 0.125, "formation_energy_eV_per_atom": -0.513, "structure_is_from": "the Materials Project"}], "energy_above_that_mixture_meV_per_atom": 23}, "structure": {"cell": {"a": 4.616, "c": 11.05}, "sites": [["Ba", "2g", 0, 0.5, 0.258], ["In", "1a", 0, 0, 0], ["Ga", "1c", 0.5, 0.5, 0.5], ["Ga", "1d", 0, 0, 0.5], ["Ga", "2g", 0, 0.5, 0.8599], ["Al", "1b", 0.5, 0.5, 0], ["Al", "2g", 0, 0.5, 0.6226]], "relaxed_in": "r²SCAN", "before_relaxation": {"source": "a calculated one from the Alexandria database", "space_group": "P-4m2", "cell": {"a": 4.639, "c": 11.2}, "sites": [["Ba", "2g", 0, 0.5, 0.258], ["In", "1a", 0, 0, 0], ["Ga", "1c", 0.5, 0.5, 0.5], ["Ga", "1d", 0, 0, 0.5], ["Ga", "2g", 0, 0.5, 0.8592], ["Al", "1b", 0.5, 0.5, 0], ["Al", "2g", 0, 0.5, 0.6227]]}}, "notes_on_the_results": {"notes": ["The formation energy is relative to bcc Ba, tetragonal In, α-Ga and fcc Al.", "No moments survive from a start with parallel spins.", "Its electrons could fill whole bands, but these overlap the next by at least 0.87 eV."]}, "run_times": {"relaxation_and_ground_state": ["The learned potential PET-MAD, first guess at the structure, which DFT may not use (10 atoms): 13 s on 4 vCPUs (AMD EPYC).", "r²SCAN single point, 4 runs (10 atoms): from 12 s (128 k-points, light settings) to 17 s (128 k-points, spin-polarised, light settings) on 4 vCPUs (AMD EPYC), summing to 60 s.", "r²SCAN relaxation (10 atoms, 192 k-points, 5 steps): 11 s on 16 vCPUs (AMD EPYC).", "r²SCAN single point with band energies (10 atoms, 196 k-points, bands at 111 k-points): 14 s on 16 vCPUs (AMD EPYC).", "Together these used 12 vCPU-minutes."]}}